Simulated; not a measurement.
{"formula": "HfZrAg4", "space_group": "P4/mmm", "property": "relaxed structure and formation energy", "method": {"name": "r²SCAN", "program": "dft", "known_error": "On alloys and other crystals with few anions or none in our tests, it missed measured formation enthalpies by 0.05 eV per atom and volumes by 1.5% on average. Its competing phases and elements may have used any of our builds. Put on one zero, their energies agreed within 0.13 meV per atom in nine of ten, but about one magnetic run in fifty ended in another state."}, "notes": ["A learned potential took the relaxation's first steps, and DFT finished it. No distortion of lower symmetry was looked for, except any that an order of spins or orbitals brings, so the crystal may be unstable against one.", "The values with spin–orbit coupling rest on a further run, with no atom moved and the spins started along c. All the others leave it out.", "The hull is built from a list of measured and predicted phases of these elements, in the same method. Most of those were relaxed by a learned potential and then loosely by DFT, which in a few left the potential's cell as it was.", "In our tests the cohesive energies of 22 transition metals missed by 0.4 eV per atom on average, and a compound carries its elements' errors in proportion.", "The states at the Fermi level are averaged over about 0.1 eV.", "A label such as Ag1 counts that element's sites, in the structure's order.", "The formation energy is relative to hcp Hf, ω-Zr (lower in r²SCAN than its usual form) and fcc Ag.", "Our list of phases has no other structure of this formula, so none was compared."], "caution": "Some of these results are doubtful; see the notes after them.", "structure": {"cell": {"a": 3.519, "c": 9.035}, "sites": [["Hf", "1a", 0, 0, 0], ["Zr", "1d", 0.5, 0.5, 0.5], ["Ag", "2g", 0, 0, 0.3247], ["Ag", "2h", 0.5, 0.5, 0.1689]], "relaxed_in": "r²SCAN", "before_relaxation": {"source": "a calculated one from the Open Quantum Materials Database", "space_group": "P4/mmm", "cell": {"a": 3.543, "c": 9.011}, "sites": [["Hf", "1a", 0, 0, 0], ["Zr", "1d", 0.5, 0.5, 0.5], ["Ag", "2g", 0, 0, 0.3263], ["Ag", "2h", 0.5, 0.5, 0.1681]]}}, "values": {"formation_energy_eV_per_atom": -0.016, "energy_above_hull_meV_per_atom": 62, "cohesive_energy_eV_per_atom": 3.94, "band_gap_eV": 0.0, "states_at_fermi_level_per_eV_per_atom": 0.31, "unenhanced_sommerfeld_coefficient_mJ_per_K2_per_mol_of_atoms": 0.73, "density_g_per_cm3": 10.4, "volume_Å3_per_atom": 18.65, "magnetic_order": "ferrimagnetic", "kind_of_order_is_decided_in_this_method": false, "net_moment_μB_per_formula_unit": 0.17, "formation_energy_with_spin_orbit_eV_per_atom": -0.018, "band_gap_with_spin_orbit_eV": 0.0, "states_at_fermi_level_with_spin_orbit_per_eV_per_atom": 0.31, "dimensions_of_bonding": 3, "is_polar": false, "nearest_neighbours_Å": {"Ag–Ag": 2.86, "Hf–Ag": 2.92, "Zr–Ag": 2.95}, "neighbours": {"Hf": "10 Ag (8 at 2.92 and 2 at 2.93 Å) and 4 Hf at 3.52 Å", "Zr": "10 Ag (8 at 2.95 and 2 at 2.99 Å) and 4 Zr at 3.52 Å", "Ag1": "5 Ag (4 at 2.86 and 1 at 3.17 Å), 1 Hf at 2.93 Å and 4 Zr at 2.95 Å", "Ag2": "5 Ag (4 at 2.86 and 1 at 3.05 Å), 4 Hf at 2.92 Å and 1 Zr at 2.99 Å"}, "lowest_mixture_of_other_formulas": [{"formula": "HfZrAg2", "space_group": "P4mm", "share_of_atoms": 0.667, "formation_energy_eV_per_atom": -0.117, "structure_is_from": "OQMD"}, {"formula": "Ag", "share_of_atoms": 0.333}], "energy_above_that_mixture_meV_per_atom": 62}, "notes_on_the_results": {"notes": ["In a separate calculation of its elastic constants at 0 K, a strain lowered the structure's energy, so it came out mechanically unstable. These values are for it undistorted.", "The magnetic order is undecided, since the lowest states are too close to rank with confidence. DFT often gives a metal weak moments that the real one lacks, so this one's may not be real."]}, "run_times": {"relaxation_and_ground_state": ["The learned potential PET-MAD, first guess at the structure, which DFT may not use (6 atoms): 18 s on 4 vCPUs (AMD EPYC).", "r²SCAN single point, 9 runs: from 8 s (6 atoms, 100 k-points, spin-polarised) to 52 s (12 atoms, 256 k-points, spin-polarised, light settings) on 4 vCPUs (AMD EPYC), summing to 3.3 min.", "r²SCAN single point, 3 runs (spin-polarised): from 21 s (12 atoms, 392 k-points) to 70 s (24 atoms, 128 k-points, light settings) on 16 vCPUs (AMD EPYC), summing to 1.9 min.", "r²SCAN relaxation, 2 runs (6 atoms, spin-polarised): 15 s (384 k-points, 5 steps) and 16 s (784 k-points, 4 steps) on 16 vCPUs (AMD EPYC).", "r²SCAN single point (12 atoms, 192 k-points, spin-polarised, light settings): 25 s on 16 vCPUs (AMD EPYC).", "r²SCAN single point with band energies (6 atoms, 784 k-points, bands at 186 k-points, spin-polarised): 14 s on 16 vCPUs (AMD EPYC).", "r²SCAN single point with density of states (6 atoms, 216 k-points, 1,728-point k-mesh for the density of states, spin-polarised): 33 s on 4 vCPUs (AMD EPYC).", "r²SCAN+SOC single point with density of states (6 atoms, 216 k-points, 1,728-point k-mesh for the density of states): 25 s on 16 vCPUs (AMD EPYC).", "Together these used 72 vCPU-minutes."]}}